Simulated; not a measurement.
{"formula": "Ba2InZrO6", "space_group": "Fm-3m", "property": "magnetocrystalline anisotropy and orbital moments", "method": {"name": "r²SCAN with spin–orbit coupling, by second variation with a local stand-in for r²SCAN's exchange–correlation kernel in the spins' response", "program": "dft", "known_error": "On 20 ferromagnetic metals in our tests, given their measured structures and orders, it had the measured easy direction for 15 and the anisotropy constant within a factor of two for 10, but another order can reverse its sign."}, "notes": ["These values belong to the calculated collinear order, which may well not be the real one, and another order would have others.", "The finest k-mesh has 343 points, with 91 empty bands and a smearing of 0.1 eV.", "By its cubic symmetry the crystal has no anisotropy of second order.", "The remaining notes are on the crystal's structure and ground state.", "r²SCAN can give a metal moments that are too large, or that the real one lacks, and can choose the wrong order."], "caution": "The crystal's structure or ground state is in some doubt; see the notes after the results.", "values": {"anisotropy_constant_MJ_per_m3": null}, "structure": {"cell": {"a": 8.451}, "sites": [["Ba", "8c", 0.25, 0.25, 0.25], ["In", "4a", 0, 0, 0], ["Zr", "4b", 0.5, 0.5, 0.5], ["O", "24e", 0.2538, 0, 0]], "relaxed_in": "r²SCAN", "starting_structure": "a calculated one from the Materials Project"}, "ground_state": {"method": "r²SCAN", "program": "dft", "energy_above_hull_meV_per_atom": 67, "magnetic_order": "ferromagnetic"}, "notes_on_the_results": {"notes": ["None of the figures below is given as a value, since it is an oxide or a halide that comes out as a metal, which is often false and then spoils the anisotropy.", "Spin–orbit coupling is added to the collinear state by second variation. In r²SCAN the spin moments within atomic spheres are O 0.17 μB. The net spin moment gives μ₀M = 0.08 T.", "Orbital moments within atomic spheres, in second variation, with the spins along a, and positive where parallel to the atom's spin: O 0.003 μB.", "The remaining notes are on the crystal's structure and ground state.", "The crystal's carriers and moments are those of holes in its anions' p bands. A functional without exact exchange spreads such holes too far, and so can a hybrid on the same symmetric structure. A real crystal would probably trap them, on single anions or in bonds between two, and not be a magnetic metal."]}, "run_times": {"this_property": ["r²SCAN single point with force-theorem magnetic anisotropy (10 atoms, 7×7×7 k-mesh, spin-polarised): 31 s on 4 vCPUs (AMD EPYC)."]}}